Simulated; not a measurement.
{"material": "amorphous Zr₀.₇Zn₀.₃O₁.₇ on 4H-SiC", "family": "amorphous insulators on GaN and silicon carbide", "design": {"channel": "4H-SiC", "host": "Zr", "guest": "Zn", "share": 0.3, "nitrogen": 0}, "what": "one periodic stack of amorphous Zr₀.₇Zn₀.₃O₁.₇ and 4H-SiC(0001), with two interfaces", "formula": "Zn11Zr26C120H24O75Si120", "method": "Quenched from the melt with the learned potential PET-MAD, and partly relaxed in r²SCAN with the channel's inner planes held. The barriers use this stack's line-up, HSE06 edges for the channel, and dielectric-dependent PBE0 edges for the vibrating glass. The channel is two mirrored halves, whose backs are capped with hydrogen and face each other across a gap.", "check_against_measurements": {"summary": "Barriers for holes were compared with 18 photoemission values from three groups, mostly of simple oxides on GaN. A change of insulator within one group's values was 0.63 eV off, against 1.03 eV for predicting no change, but among the metal oxides alone it was hardly better than predicting no change. Barriers for electrons failed the same check (1.6 eV off, no better than no change), and oxynitrides, the interface's own dipole and the other properties are unchecked.", "properties": {"barrier for holes": {"bar": "missed, with an error in a change of 0.63 eV, where 0.5 was allowed and predicting no change gives 1.03", "least_change_taken_as_resolved": "0.65 eV"}}, "failed": {"barrier for electrons": "an error in a change of 1.63 eV, against a bar of 0.50 and 1.60 for predicting no change"}}, "known_limit": "Against 12 measured cases on GaN and SiC, ten of this method's conduction edges were within about 0.8 eV, as often high as low. MgO's was about 3 eV too low, and that of an oxide of Al and Ti 1.5 eV too high. So a change in the barrier for electrons between insulators was no better than predicting none.", "caveats": ["By our own rule, a cell is partly crystallised if its cations' strongest Bragg peak is over half a perfect crystal's. Glassy ones have 0.15 to 0.4 of it, and some lie between.", "The hybrid's gaps of these glasses can miss those of real films by about 2 eV either way. Silica's is 9.9 eV against a measured 8.9 (Afanas'ev and Stesmans, 2000), and MgO's barriers on GaN are 2.3 eV for holes and 0.1 for electrons, against a measured 1.2 and 2.8 (Supardan and colleagues, 2019)."], "quench_ps": 14.1, "partly_crystallised": false, "strongest_bragg_peak_of_the_cations": 0.456, "barriers_ev": {"electrons": 0.614, "holes": 1.736}, "r2scan_gap_at_one_k_point_ev": 2.653, "largest_force_left_ev_angstrom": 0.06, "structure_from_learned_potential": {"lattice_angstrom": [[9.228, 5.328, 0.0], [-9.228, 5.328, 0.0], [0.0, 0.0, 43.712]], "sites_fractional": [["Si", 0.0011, 0.502, 0.6256], ["Si", 0.17, 0.8423, 0.6285], ["Si", 0.0017, 0.0044, 0.6247], ["Si", 0.1661, 0.3344, 0.6266], ["Si", 0.3334, 0.6679, 0.6284], ["Si", 0.3378, 0.1714, 0.6259], ["Si", 0.5016, 0.5045, 0.6261], ["Si", 0.6674, 0.8395, 0.6281], ["Si", 0.5019, 0.0039, 0.628], ["Si", 0.6705, 0.3406, 0.6278], ["Si", 0.8373, 0.6705, 0.6274], ["Si", 0.8374, 0.1684, 0.6274], ["C", 0.1689, 0.6723, 0.614], ["C", 0.3364, 0.0033, 0.6127], ["C", 0.1699, 0.1707, 0.6121], ["C", 0.3329, 0.5022, 0.6128], ["C", 0.4993, 0.8355, 0.6136], ["C", 0.504, 0.3385, 0.6124], ["C", 0.6702, 0.6728, 0.6136], ["C", 0.833, 0.002, 0.6121], ["C", 0.6696, 0.171, 0.6142], ["C", 0.8352, 0.5038, 0.6124], ["C", 0.0023, 0.8364, 0.6126], ["C", 0.0008, 0.3349, 0.6121], ["Si", 0.1675, 0.6682, 0.5699], ["Si", 0.3338, 0.0, 0.5695], ["Si", 0.1674, 0.1677, 0.569], ["Si", 0.3329, 0.5004, 0.5695], ["Si", 0.4995, 0.8335, 0.5699], ["Si", 0.5009, 0.3342, 0.5692], ["Si", 0.6676, 0.6682, 0.5698], ["Si", 0.8326, 1.0, 0.5691], ["Si", 0.6671, 0.1674, 0.57], ["Si", 0.8332, 0.5005, 0.5692], ["Si", 0.0004, 0.8334, 0.5694], ["Si", 0.9999, 0.3332, 0.5691], ["C", 0.1667, 0.5, 0.555], ["C", 0.3333, 0.8333, 0.555], ["C", 0.1667, 1.0, 0.555], ["C", 0.3333, 0.3333, 0.555], ["C", 0.5, 0.6667, 0.555], ["C", 0.5, 0.1667, 0.555], ["C", 0.6667, 0.5, 0.555], ["C", 0.8333, 0.8333, 0.555], ["C", 0.6667, 1.0, 0.555], ["C", 0.8333, 0.3333, 0.555], ["C", 0.0, 0.6667, 0.555], ["C", 0.0, 0.1667, 0.555], ["Si", 0.1667, 0.5, 0.5117], ["Si", 0.3333, 0.8333, 0.5117], ["Si", 0.1667, 1.0, 0.5117], ["Si", 0.3333, 0.3333, 0.5117], ["Si", 0.5, 0.6667, 0.5117], ["Si", 0.5, 0.1667, 0.5117], ["Si", 0.6667, 0.5, 0.5117], ["Si", 0.8333, 0.8333, 0.5117], ["Si", 0.6667, 1.0, 0.5117], ["Si", 0.8333, 0.3333, 0.5117], ["Si", 0.0, 0.6667, 0.5117], ["Si", 0.0, 0.1667, 0.5117], ["C", 0.1667, 0.6667, 0.4973], ["C", 0.3333, 0.0, 0.4973], ["C", 0.1667, 0.1667, 0.4973], ["C", 0.3333, 0.5, 0.4973], ["C", 0.5, 0.8333, 0.4973], ["C", 0.5, 0.3333, 0.4973], ["C", 0.6667, 0.6667, 0.4973], ["C", 0.8333, 0.0, 0.4973], ["C", 0.6667, 0.1667, 0.4973], ["C", 0.8333, 0.5, 0.4973], ["C", 0.0, 0.8333, 0.4973], ["C", 0.0, 0.3333, 0.4973], ["Si", 0.1667, 0.6667, 0.4541], ["Si", 0.3333, 0.0, 0.4541], ["Si", 0.1667, 0.1667, 0.4541], ["Si", 0.3333, 0.5, 0.4541], ["Si", 0.5, 0.8333, 0.4541], ["Si", 0.5, 0.3333, 0.4541], ["Si", 0.6667, 0.6667, 0.4541], ["Si", 0.8333, 0.0, 0.4541], ["Si", 0.6667, 0.1667, 0.4541], ["Si", 0.8333, 0.5, 0.4541], ["Si", 0.0, 0.8333, 0.4541], ["Si", 0.0, 0.3333, 0.4541], ["C", 1.0, 0.5, 0.4398], ["C", 0.1667, 0.8333, 0.4398], ["C", 0.0, 0.0, 0.4398], ["C", 0.1667, 0.3333, 0.4398], ["C", 0.3333, 0.6667, 0.4398], ["C", 0.3333, 0.1667, 0.4398], ["C", 0.5, 0.5, 0.4398], ["C", 0.6667, 0.8333, 0.4398], ["C", 0.5, 1.0, 0.4398], ["C", 0.6667, 0.3333, 0.4398], ["C", 0.8333, 0.6667, 0.4398], ["C", 0.8333, 0.1667, 0.4398], ["Si", 1.0, 0.5, 0.3965], ["Si", 0.1667, 0.8333, 0.3965], ["Si", 0.0, 0.0, 0.3965], ["Si", 0.1667, 0.3333, 0.3965], ["Si", 0.3333, 0.6667, 0.3965], ["Si", 0.3333, 0.1667, 0.3965], ["Si", 0.5, 0.5, 0.3965], ["Si", 0.6667, 0.8333, 0.3965], ["Si", 0.5, 1.0, 0.3965], ["Si", 0.6667, 0.3333, 0.3965], ["Si", 0.8333, 0.6667, 0.3965], ["Si", 0.8333, 0.1667, 0.3965], ["C", 0.1667, 0.6667, 0.3821], ["C", 0.3333, 0.0, 0.3821], ["C", 0.1667, 0.1667, 0.3821], ["C", 0.3333, 0.5, 0.3821], ["C", 0.5, 0.8333, 0.3821], ["C", 0.5, 0.3333, 0.3821], ["C", 0.6667, 0.6667, 0.3821], ["C", 0.8333, 0.0, 0.3821], ["C", 0.6667, 0.1667, 0.3821], ["C", 0.8333, 0.5, 0.3821], ["C", 0.0, 0.8333, 0.3821], ["C", 0.0, 0.3333, 0.3821], ["H", 0.1667, 0.6667, 0.3576], ["H", 0.3333, 0.0, 0.3576], ["H", 0.1667, 0.1667, 0.3576], ["H", 0.3333, 0.5, 0.3576], ["H", 0.5, 0.8333, 0.3576], ["H", 0.5, 0.3333, 0.3576], ["H", 0.6667, 0.6667, 0.3576], ["H", 0.8333, 0.0, 0.3576], ["H", 0.6667, 0.1667, 0.3576], ["H", 0.8333, 0.5, 0.3576], ["H", 0.0, 0.8333, 0.3576], ["H", 0.0, 0.3333, 0.3576], ["Si", 0.9964, 0.4967, 0.9994], ["Si", 0.1685, 0.8339, 0.9999], ["Si", 0.9951, 0.9991, 0.9999], ["Si", 0.1662, 0.3336, 0.9983], ["Si", 0.3305, 0.6661, 0.0009], ["Si", 0.3297, 0.1651, 0.9996], ["Si", 0.4995, 0.4999, 0.999], ["Si", 0.6627, 0.8288, 0.0004], ["Si", 0.5007, 0.0008, 0.0008], ["Si", 0.6664, 0.3327, 0.9991], ["Si", 0.8374, 0.6682, 0.9977], ["Si", 0.8329, 0.1658, 0.0013], ["C", 0.1626, 0.6647, 0.0144], ["C", 0.333, 0.0007, 0.0145], ["C", 0.164, 0.1665, 0.0135], ["C", 0.3324, 0.4986, 0.0139], ["C", 0.4984, 0.8324, 0.0146], ["C", 0.4985, 0.3317, 0.0132], ["C", 0.6683, 0.6649, 0.0135], ["C", 0.8295, 0.9975, 0.0147], ["C", 0.6674, 0.1682, 0.0146], ["C", 0.8319, 0.4998, 0.0134], ["C", 0.0007, 0.8347, 0.0135], ["C", 0.0007, 0.3329, 0.0141], ["Si", 0.1655, 0.6662, 0.0575], ["Si", 0.3331, 0.0002, 0.0576], ["Si", 0.1663, 0.1669, 0.0572], ["Si", 0.333, 0.4994, 0.0573], ["Si", 0.4998, 0.8331, 0.0577], ["Si", 0.4999, 0.3331, 0.0571], ["Si", 0.6672, 0.6661, 0.0571], ["Si", 0.8326, 0.9994, 0.0578], ["Si", 0.6668, 0.1673, 0.0577], ["Si", 0.833, 0.5002, 0.0571], ["Si", 1.0, 0.8334, 0.0571], ["Si", 0.0006, 0.3336, 0.0575], ["C", 0.1667, 0.5, 0.0719], ["C", 0.3333, 0.8333, 0.0719], ["C", 0.1667, 1.0, 0.0719], ["C", 0.3333, 0.3333, 0.0719], ["C", 0.5, 0.6667, 0.0719], ["C", 0.5, 0.1667, 0.0719], ["C", 0.6667, 0.5, 0.0719], ["C", 0.8333, 0.8333, 0.0719], ["C", 0.6667, 1.0, 0.0719], ["C", 0.8333, 0.3333, 0.0719], ["C", 0.0, 0.6667, 0.0719], ["C", 0.0, 0.1667, 0.0719], ["Si", 0.1667, 0.5, 0.1152], ["Si", 0.3333, 0.8333, 0.1152], ["Si", 0.1667, 1.0, 0.1152], ["Si", 0.3333, 0.3333, 0.1152], ["Si", 0.5, 0.6667, 0.1152], ["Si", 0.5, 0.1667, 0.1152], ["Si", 0.6667, 0.5, 0.1152], ["Si", 0.8333, 0.8333, 0.1152], ["Si", 0.6667, 1.0, 0.1152], ["Si", 0.8333, 0.3333, 0.1152], ["Si", 0.0, 0.6667, 0.1152], ["Si", 0.0, 0.1667, 0.1152], ["C", 0.1667, 0.6667, 0.1296], ["C", 0.3333, 0.0, 0.1296], ["C", 0.1667, 0.1667, 0.1296], ["C", 0.3333, 0.5, 0.1296], ["C", 0.5, 0.8333, 0.1296], ["C", 0.5, 0.3333, 0.1296], ["C", 0.6667, 0.6667, 0.1296], ["C", 0.8333, 0.0, 0.1296], ["C", 0.6667, 0.1667, 0.1296], ["C", 0.8333, 0.5, 0.1296], ["C", 0.0, 0.8333, 0.1296], ["C", 0.0, 0.3333, 0.1296], ["Si", 0.1667, 0.6667, 0.1728], ["Si", 0.3333, 0.0, 0.1728], ["Si", 0.1667, 0.1667, 0.1728], ["Si", 0.3333, 0.5, 0.1728], ["Si", 0.5, 0.8333, 0.1728], ["Si", 0.5, 0.3333, 0.1728], ["Si", 0.6667, 0.6667, 0.1728], ["Si", 0.8333, 0.0, 0.1728], ["Si", 0.6667, 0.1667, 0.1728], ["Si", 0.8333, 0.5, 0.1728], ["Si", 0.0, 0.8333, 0.1728], ["Si", 0.0, 0.3333, 0.1728], ["C", 1.0, 0.5, 0.1871], ["C", 0.1667, 0.8333, 0.1871], ["C", 0.0, 0.0, 0.1871], ["C", 0.1667, 0.3333, 0.1871], ["C", 0.3333, 0.6667, 0.1871], ["C", 0.3333, 0.1667, 0.1871], ["C", 0.5, 0.5, 0.1871], ["C", 0.6667, 0.8333, 0.1871], ["C", 0.5, 1.0, 0.1871], ["C", 0.6667, 0.3333, 0.1871], ["C", 0.8333, 0.6667, 0.1871], ["C", 0.8333, 0.1667, 0.1871], ["Si", 1.0, 0.5, 0.2304], ["Si", 0.1667, 0.8333, 0.2304], ["Si", 0.0, 0.0, 0.2304], ["Si", 0.1667, 0.3333, 0.2304], ["Si", 0.3333, 0.6667, 0.2304], ["Si", 0.3333, 0.1667, 0.2304], ["Si", 0.5, 0.5, 0.2304], ["Si", 0.6667, 0.8333, 0.2304], ["Si", 0.5, 1.0, 0.2304], ["Si", 0.6667, 0.3333, 0.2304], ["Si", 0.8333, 0.6667, 0.2304], ["Si", 0.8333, 0.1667, 0.2304], ["C", 0.1667, 0.6667, 0.2448], ["C", 0.3333, 0.0, 0.2448], ["C", 0.1667, 0.1667, 0.2448], ["C", 0.3333, 0.5, 0.2448], ["C", 0.5, 0.8333, 0.2448], ["C", 0.5, 0.3333, 0.2448], ["C", 0.6667, 0.6667, 0.2448], ["C", 0.8333, 0.0, 0.2448], ["C", 0.6667, 0.1667, 0.2448], ["C", 0.8333, 0.5, 0.2448], ["C", 0.0, 0.8333, 0.2448], ["C", 0.0, 0.3333, 0.2448], ["H", 0.1667, 0.6667, 0.2693], ["H", 0.3333, 0.0, 0.2693], ["H", 0.1667, 0.1667, 0.2693], ["H", 0.3333, 0.5, 0.2693], ["H", 0.5, 0.8333, 0.2693], ["H", 0.5, 0.3333, 0.2693], ["H", 0.6667, 0.6667, 0.2693], ["H", 0.8333, 0.0, 0.2693], ["H", 0.6667, 0.1667, 0.2693], ["H", 0.8333, 0.5, 0.2693], ["H", 0.0, 0.8333, 0.2693], ["H", 0.0, 0.3333, 0.2693], ["O", 0.8741, 0.1787, 0.7233], ["Zr", 0.7915, 0.9865, 0.9331], ["Zr", 0.3651, 0.005, 0.932], ["O", 0.6807, 0.4891, 0.7859], ["Zr", 0.1785, 0.5276, 0.9324], ["O", 0.9886, 0.4809, 0.9616], ["O", 0.5003, 0.4988, 0.9618], ["Zr", 0.6824, 0.0259, 0.6982], ["O", 0.6556, 0.8491, 0.6659], ["O", 0.2689, 0.8808, 0.7287], ["O", 0.0376, 0.4891, 0.7219], ["O", 0.9224, 0.1631, 0.7904], ["Zn", 0.3012, 0.6676, 0.8181], ["O", 0.3248, 0.368, 0.8379], ["Zr", 0.9196, 0.9289, 0.8613], ["O", 0.5742, 0.3765, 0.8469], ["O", 0.7826, 0.8001, 0.7805], ["Zr", 0.12, 0.6818, 0.7513], ["O", 0.3509, 0.582, 0.9074], ["O", 0.3307, 0.6561, 0.6665], ["O", 0.7126, 0.1029, 0.9102], ["O", 0.5764, 0.5139, 0.9029], ["Zr", 0.578, 0.2949, 0.7607], ["Zr", 0.81, 0.3017, 0.93], ["O", 0.004, 0.36, 0.9077], ["O", 0.163, 0.972, 0.9151], ["O", 0.8318, 0.164, 0.9635], ["Zn", 0.3431, 0.4982, 0.8701], ["O", 0.6794, 0.3618, 0.6657], ["O", 0.4412, 0.2396, 0.7207], ["O", 0.1515, 0.0986, 0.7835], ["Zr", 0.7327, 0.129, 0.8186], ["O", 0.2693, 0.2794, 0.8973], ["O", 0.448, 0.6089, 0.7942], ["O", 0.7587, 0.96, 0.842], ["Zr", 0.4534, 0.9079, 0.757], ["O", 0.9038, 0.5687, 0.8422], ["O", 0.2989, 0.0552, 0.8429], ["O", 0.1939, 0.3274, 0.7241], ["O", 0.0472, 0.8024, 0.7747], ["Zn", 0.7006, 0.7697, 0.7395], ["O", 0.5919, 0.8679, 0.7287], ["O", 0.9808, 0.0044, 0.9622], ["O", 0.1558, 0.0547, 0.7108], ["O", 0.4708, 0.1945, 0.9079], ["O", 0.4113, 0.3543, 0.7701], ["Zr", 0.1028, 0.2983, 0.8222], ["Zn", 0.5278, 0.3658, 0.9356], ["O", 0.5024, 0.5101, 0.6633], ["Zr", 0.9881, 0.4745, 0.8684], ["O", 0.6716, 0.3319, 0.961], ["Zn", 0.5056, 0.6712, 0.6876], ["Zr", 0.9282, 0.3313, 0.7598], ["O", 0.8668, 0.9248, 0.7134], ["O", 0.1501, 0.3263, 0.6645], ["O", 0.6593, 0.8234, 0.9629], ["Zr", 0.5582, 0.9234, 0.8779], ["Zr", 0.344, 0.4996, 0.7535], ["O", 0.0951, 0.6392, 0.9062], ["Zr", 0.0335, 0.1654, 0.6979], ["Zn", 0.2533, 0.1889, 0.7464], ["O", 0.2756, 0.7988, 0.7921], ["Zr", 0.3603, 0.0405, 0.6975], ["O", 0.1748, 0.8683, 0.6662], ["Zn", 0.1646, 0.5003, 0.6877], ["Zn", 0.9467, 0.9914, 0.7842], ["O", 0.175, 0.5099, 0.8454], ["Zr", 0.9944, 0.8573, 0.6949], ["Zr", 0.8606, 0.4966, 0.6958], ["O", 0.1638, 0.3316, 0.9598], ["O", 0.3531, 0.1777, 0.663], ["O", 0.8539, 0.6724, 0.6654], ["O", 0.5008, 0.0079, 0.9639], ["O", 0.9145, 0.293, 0.8413], ["O", 0.9584, 0.6841, 0.7201], ["O", 0.6013, 0.9376, 0.7914], ["O", 0.4224, 0.0841, 0.7772], ["O", 0.0026, 0.0109, 0.6619], ["Zr", 0.219, 0.968, 0.8026], ["O", 0.4689, 0.7505, 0.8472], ["O", 0.7251, 0.6857, 0.8377], ["Zr", 0.7242, 0.5497, 0.8724], ["O", 0.3193, 0.1617, 0.9615], ["O", 0.3175, 0.6591, 0.964], ["O", 0.7486, 0.3728, 0.7299], ["O", 0.0577, 0.124, 0.8457], ["Zr", 0.6225, 0.7772, 0.814], ["Zr", 0.8756, 0.6561, 0.8014], ["O", 0.5271, 0.5892, 0.7253], ["O", 0.3893, 0.886, 0.9017], ["O", 0.8619, 0.678, 0.9604], ["O", 0.5054, 0.0103, 0.6663], ["O", 0.5885, 0.0851, 0.8501], ["O", 0.1796, 0.8391, 0.9622], ["O", 0.8445, 0.1566, 0.665], ["O", 0.5479, 0.0745, 0.7231], ["O", 0.1432, 0.4136, 0.7801], ["O", 0.3168, 0.6759, 0.7455], ["Zn", 0.5403, 0.6506, 0.9291], ["O", 0.9629, 0.5301, 0.7791], ["Zr", 0.1501, 0.1542, 0.93], ["Zr", 0.016, 0.7565, 0.9267], ["Zr", 0.3898, 0.2302, 0.8674], ["O", 0.005, 0.8633, 0.8272], ["O", 0.8019, 0.4306, 0.8964], ["O", 0.9618, 0.0492, 0.9044], ["O", 0.8923, 0.7541, 0.8915], ["Zn", 0.4997, 0.3624, 0.6864], ["Zn", 0.4982, 0.4411, 0.8104], ["O", 0.9989, 0.4952, 0.6631], ["O", 0.7288, 0.2466, 0.7822], ["O", 0.664, 0.8344, 0.9023]]}, "structure_after_r2scan": {"lattice_angstrom": [[9.228, 5.328, 0.0], [-9.228, 5.328, 0.0], [0.0, 0.0, 43.712]], "sites_fractional": [["Si", 0.001, 0.501, 0.6255], ["Si", 0.1702, 0.8408, 0.6284], ["Si", 0.9997, 0.0015, 0.6258], ["Si", 0.1657, 0.333, 0.6266], ["Si", 0.3337, 0.6669, 0.6283], ["Si", 0.3378, 0.1702, 0.626], ["Si", 0.5012, 0.5035, 0.6263], ["Si", 0.6679, 0.8386, 0.6282], ["Si", 0.5018, 0.0028, 0.6275], ["Si", 0.6698, 0.3394, 0.6278], ["Si", 0.8372, 0.6691, 0.6279], ["Si", 0.8365, 0.1678, 0.6272], ["C", 0.1689, 0.6712, 0.614], ["C", 0.3362, 0.0024, 0.6126], ["C", 0.1684, 0.168, 0.6127], ["C", 0.3327, 0.501, 0.6128], ["C", 0.4998, 0.8346, 0.6136], ["C", 0.5034, 0.3377, 0.6124], ["C", 0.6701, 0.6715, 0.6139], ["C", 0.8334, 0.0013, 0.6123], ["C", 0.669, 0.1703, 0.6139], ["C", 0.8351, 0.5029, 0.6125], ["C", 0.002, 0.8354, 0.613], ["C", 0.0008, 0.3342, 0.6121], ["Si", 0.1675, 0.668, 0.5699], ["Si", 0.3337, 0.9999, 0.5694], ["Si", 0.167, 0.167, 0.5693], ["Si", 0.3328, 0.5, 0.5695], ["Si", 0.4997, 0.8332, 0.5699], ["Si", 0.5009, 0.3341, 0.5693], ["Si", 0.6677, 0.668, 0.5699], ["Si", 0.8328, 0.9998, 0.5693], ["Si", 0.6671, 0.1674, 0.5699], ["Si", 0.8332, 0.5004, 0.5693], ["Si", 0.0002, 0.8333, 0.5696], ["Si", 0.9998, 0.333, 0.5692], ["C", 0.1667, 0.5, 0.555], ["C", 0.3333, 0.8333, 0.555], ["C", 0.1667, 1.0, 0.555], ["C", 0.3333, 0.3333, 0.555], ["C", 0.5, 0.6667, 0.555], ["C", 0.5, 0.1667, 0.555], ["C", 0.6667, 0.5, 0.555], ["C", 0.8333, 0.8333, 0.555], ["C", 0.6667, 1.0, 0.555], ["C", 0.8333, 0.3333, 0.555], ["C", 0.0, 0.6667, 0.555], ["C", 0.0, 0.1667, 0.555], ["Si", 0.1667, 0.5, 0.5117], ["Si", 0.3333, 0.8333, 0.5117], ["Si", 0.1667, 1.0, 0.5117], ["Si", 0.3333, 0.3333, 0.5117], ["Si", 0.5, 0.6667, 0.5117], ["Si", 0.5, 0.1667, 0.5117], ["Si", 0.6667, 0.5, 0.5117], ["Si", 0.8333, 0.8333, 0.5117], ["Si", 0.6667, 1.0, 0.5117], ["Si", 0.8333, 0.3333, 0.5117], ["Si", 0.0, 0.6667, 0.5117], ["Si", 0.0, 0.1667, 0.5117], ["C", 0.1667, 0.6667, 0.4973], ["C", 0.3333, 0.0, 0.4973], ["C", 0.1667, 0.1667, 0.4973], ["C", 0.3333, 0.5, 0.4973], ["C", 0.5, 0.8333, 0.4973], ["C", 0.5, 0.3333, 0.4973], ["C", 0.6667, 0.6667, 0.4973], ["C", 0.8333, 0.0, 0.4973], ["C", 0.6667, 0.1667, 0.4973], ["C", 0.8333, 0.5, 0.4973], ["C", 0.0, 0.8333, 0.4973], ["C", 0.0, 0.3333, 0.4973], ["Si", 0.1667, 0.6667, 0.4541], ["Si", 0.3333, 0.0, 0.4541], ["Si", 0.1667, 0.1667, 0.4541], ["Si", 0.3333, 0.5, 0.4541], ["Si", 0.5, 0.8333, 0.4541], ["Si", 0.5, 0.3333, 0.4541], ["Si", 0.6667, 0.6667, 0.4541], ["Si", 0.8333, 0.0, 0.4541], ["Si", 0.6667, 0.1667, 0.4541], ["Si", 0.8333, 0.5, 0.4541], ["Si", 0.0, 0.8333, 0.4541], ["Si", 0.0, 0.3333, 0.4541], ["C", 1.0, 0.5, 0.4398], ["C", 0.1667, 0.8333, 0.4398], ["C", 0.0, 0.0, 0.4398], ["C", 0.1667, 0.3333, 0.4398], ["C", 0.3333, 0.6667, 0.4398], ["C", 0.3333, 0.1667, 0.4398], ["C", 0.5, 0.5, 0.4398], ["C", 0.6667, 0.8333, 0.4398], ["C", 0.5, 1.0, 0.4398], ["C", 0.6667, 0.3333, 0.4398], ["C", 0.8333, 0.6667, 0.4398], ["C", 0.8333, 0.1667, 0.4398], ["Si", 1.0, 0.5, 0.3965], ["Si", 0.1667, 0.8333, 0.3965], ["Si", 0.0, 0.0, 0.3965], ["Si", 0.1667, 0.3333, 0.3965], ["Si", 0.3333, 0.6667, 0.3965], ["Si", 0.3333, 0.1667, 0.3965], ["Si", 0.5, 0.5, 0.3965], ["Si", 0.6667, 0.8333, 0.3965], ["Si", 0.5, 1.0, 0.3965], ["Si", 0.6667, 0.3333, 0.3965], ["Si", 0.8333, 0.6667, 0.3965], ["Si", 0.8333, 0.1667, 0.3965], ["C", 0.1667, 0.6667, 0.3821], ["C", 0.3333, 0.0, 0.3821], ["C", 0.1667, 0.1667, 0.3821], ["C", 0.3333, 0.5, 0.3821], ["C", 0.5, 0.8333, 0.3821], ["C", 0.5, 0.3333, 0.3821], ["C", 0.6667, 0.6667, 0.3821], ["C", 0.8333, 0.0, 0.3821], ["C", 0.6667, 0.1667, 0.3821], ["C", 0.8333, 0.5, 0.3821], ["C", 0.0, 0.8333, 0.3821], ["C", 0.0, 0.3333, 0.3821], ["H", 0.1667, 0.6667, 0.3576], ["H", 0.3333, 0.0, 0.3576], ["H", 0.1667, 0.1667, 0.3576], ["H", 0.3333, 0.5, 0.3576], ["H", 0.5, 0.8333, 0.3576], ["H", 0.5, 0.3333, 0.3576], ["H", 0.6667, 0.6667, 0.3576], ["H", 0.8333, 0.0, 0.3576], ["H", 0.6667, 0.1667, 0.3576], ["H", 0.8333, 0.5, 0.3576], ["H", 0.0, 0.8333, 0.3576], ["H", 0.0, 0.3333, 0.3576], ["Si", 0.9952, 0.494, 0.9992], ["Si", 0.1674, 0.831, 0.0], ["Si", 0.9935, 0.9965, 0.0002], ["Si", 0.1654, 0.3305, 0.9986], ["Si", 0.3291, 0.6628, 0.0006], ["Si", 0.3289, 0.1623, 0.9995], ["Si", 0.4991, 0.4979, 0.9991], ["Si", 0.6616, 0.8266, 0.0007], ["Si", 0.4992, 0.9981, 0.0008], ["Si", 0.6655, 0.3303, 0.9992], ["Si", 0.8364, 0.6659, 0.998], ["Si", 0.8314, 0.1625, 0.0012], ["C", 0.1618, 0.6622, 0.0142], ["C", 0.332, 0.9984, 0.0144], ["C", 0.1634, 0.1639, 0.0135], ["C", 0.3319, 0.4966, 0.0139], ["C", 0.4968, 0.8298, 0.0145], ["C", 0.4977, 0.3295, 0.0131], ["C", 0.6675, 0.6629, 0.0136], ["C", 0.8285, 0.9954, 0.015], ["C", 0.6662, 0.1655, 0.0145], ["C", 0.8312, 0.4975, 0.0134], ["C", 0.0002, 0.8326, 0.0136], ["C", 0.9995, 0.3303, 0.0139], ["Si", 0.1653, 0.6656, 0.0574], ["Si", 0.3328, 0.9998, 0.0575], ["Si", 0.1661, 0.1664, 0.0572], ["Si", 0.3329, 0.499, 0.0572], ["Si", 0.4993, 0.8326, 0.0576], ["Si", 0.4997, 0.3326, 0.057], ["Si", 0.6671, 0.6657, 0.0571], ["Si", 0.8323, 0.999, 0.0578], ["Si", 0.6666, 0.1667, 0.0576], ["Si", 0.8329, 0.4997, 0.057], ["Si", 0.9999, 0.8331, 0.0571], ["Si", 0.0004, 0.3331, 0.0573], ["C", 0.1667, 0.5, 0.0719], ["C", 0.3333, 0.8333, 0.0719], ["C", 0.1667, 1.0, 0.0719], ["C", 0.3333, 0.3333, 0.0719], ["C", 0.5, 0.6667, 0.0719], ["C", 0.5, 0.1667, 0.0719], ["C", 0.6667, 0.5, 0.0719], ["C", 0.8333, 0.8333, 0.0719], ["C", 0.6667, 1.0, 0.0719], ["C", 0.8333, 0.3333, 0.0719], ["C", 0.0, 0.6667, 0.0719], ["C", 0.0, 0.1667, 0.0719], ["Si", 0.1667, 0.5, 0.1152], ["Si", 0.3333, 0.8333, 0.1152], ["Si", 0.1667, 1.0, 0.1152], ["Si", 0.3333, 0.3333, 0.1152], ["Si", 0.5, 0.6667, 0.1152], ["Si", 0.5, 0.1667, 0.1152], ["Si", 0.6667, 0.5, 0.1152], ["Si", 0.8333, 0.8333, 0.1152], ["Si", 0.6667, 1.0, 0.1152], ["Si", 0.8333, 0.3333, 0.1152], ["Si", 0.0, 0.6667, 0.1152], ["Si", 0.0, 0.1667, 0.1152], ["C", 0.1667, 0.6667, 0.1296], ["C", 0.3333, 0.0, 0.1296], ["C", 0.1667, 0.1667, 0.1296], ["C", 0.3333, 0.5, 0.1296], ["C", 0.5, 0.8333, 0.1296], ["C", 0.5, 0.3333, 0.1296], ["C", 0.6667, 0.6667, 0.1296], ["C", 0.8333, 0.0, 0.1296], ["C", 0.6667, 0.1667, 0.1296], ["C", 0.8333, 0.5, 0.1296], ["C", 0.0, 0.8333, 0.1296], ["C", 0.0, 0.3333, 0.1296], ["Si", 0.1667, 0.6667, 0.1728], ["Si", 0.3333, 0.0, 0.1728], ["Si", 0.1667, 0.1667, 0.1728], ["Si", 0.3333, 0.5, 0.1728], ["Si", 0.5, 0.8333, 0.1728], ["Si", 0.5, 0.3333, 0.1728], ["Si", 0.6667, 0.6667, 0.1728], ["Si", 0.8333, 0.0, 0.1728], ["Si", 0.6667, 0.1667, 0.1728], ["Si", 0.8333, 0.5, 0.1728], ["Si", 0.0, 0.8333, 0.1728], ["Si", 0.0, 0.3333, 0.1728], ["C", 1.0, 0.5, 0.1871], ["C", 0.1667, 0.8333, 0.1871], ["C", 0.0, 0.0, 0.1871], ["C", 0.1667, 0.3333, 0.1871], ["C", 0.3333, 0.6667, 0.1871], ["C", 0.3333, 0.1667, 0.1871], ["C", 0.5, 0.5, 0.1871], ["C", 0.6667, 0.8333, 0.1871], ["C", 0.5, 1.0, 0.1871], ["C", 0.6667, 0.3333, 0.1871], ["C", 0.8333, 0.6667, 0.1871], ["C", 0.8333, 0.1667, 0.1871], ["Si", 1.0, 0.5, 0.2304], ["Si", 0.1667, 0.8333, 0.2304], ["Si", 0.0, 0.0, 0.2304], ["Si", 0.1667, 0.3333, 0.2304], ["Si", 0.3333, 0.6667, 0.2304], ["Si", 0.3333, 0.1667, 0.2304], ["Si", 0.5, 0.5, 0.2304], ["Si", 0.6667, 0.8333, 0.2304], ["Si", 0.5, 1.0, 0.2304], ["Si", 0.6667, 0.3333, 0.2304], ["Si", 0.8333, 0.6667, 0.2304], ["Si", 0.8333, 0.1667, 0.2304], ["C", 0.1667, 0.6667, 0.2448], ["C", 0.3333, 0.0, 0.2448], ["C", 0.1667, 0.1667, 0.2448], ["C", 0.3333, 0.5, 0.2448], ["C", 0.5, 0.8333, 0.2448], ["C", 0.5, 0.3333, 0.2448], ["C", 0.6667, 0.6667, 0.2448], ["C", 0.8333, 0.0, 0.2448], ["C", 0.6667, 0.1667, 0.2448], ["C", 0.8333, 0.5, 0.2448], ["C", 0.0, 0.8333, 0.2448], ["C", 0.0, 0.3333, 0.2448], ["H", 0.1667, 0.6667, 0.2693], ["H", 0.3333, 0.0, 0.2693], ["H", 0.1667, 0.1667, 0.2693], ["H", 0.3333, 0.5, 0.2693], ["H", 0.5, 0.8333, 0.2693], ["H", 0.5, 0.3333, 0.2693], ["H", 0.6667, 0.6667, 0.2693], ["H", 0.8333, 0.0, 0.2693], ["H", 0.6667, 0.1667, 0.2693], ["H", 0.8333, 0.5, 0.2693], ["H", 0.0, 0.8333, 0.2693], ["H", 0.0, 0.3333, 0.2693], ["O", 0.8765, 0.1684, 0.7225], ["Zr", 0.7885, 0.9766, 0.9333], ["Zr", 0.3634, 0.9975, 0.9315], ["O", 0.681, 0.4799, 0.7862], ["Zr", 0.1776, 0.5139, 0.9327], ["O", 0.9868, 0.4778, 0.9613], ["O", 0.5002, 0.4949, 0.9618], ["Zr", 0.6799, 0.0253, 0.6971], ["O", 0.6604, 0.8495, 0.6662], ["O", 0.2666, 0.8727, 0.7276], ["O", 0.0407, 0.4822, 0.7216], ["O", 0.9213, 0.1522, 0.7884], ["Zn", 0.301, 0.661, 0.8167], ["O", 0.3208, 0.3646, 0.8381], ["Zr", 0.9205, 0.9137, 0.8609], ["O", 0.5708, 0.3727, 0.8466], ["O", 0.7807, 0.7894, 0.7807], ["Zr", 0.1206, 0.6749, 0.7513], ["O", 0.3466, 0.5698, 0.9068], ["O", 0.3326, 0.6565, 0.6664], ["O", 0.7073, 0.0916, 0.9102], ["O", 0.5726, 0.5002, 0.9027], ["Zr", 0.5808, 0.2869, 0.7608], ["Zr", 0.8054, 0.2921, 0.9303], ["O", 0.9985, 0.3464, 0.9079], ["O", 0.1591, 0.96, 0.9153], ["O", 0.8285, 0.1566, 0.9633], ["Zn", 0.3513, 0.5203, 0.8663], ["O", 0.6785, 0.3595, 0.6657], ["O", 0.4466, 0.2365, 0.7205], ["O", 0.1429, 0.0844, 0.782], ["Zr", 0.7355, 0.1182, 0.8183], ["O", 0.2594, 0.2668, 0.8977], ["O", 0.4498, 0.6003, 0.7945], ["O", 0.7569, 0.9485, 0.8423], ["Zr", 0.4537, 0.902, 0.757], ["O", 0.8971, 0.5496, 0.8419], ["O", 0.3043, 0.0601, 0.8416], ["O", 0.1972, 0.3188, 0.7242], ["O", 0.0431, 0.7915, 0.7741], ["Zn", 0.6953, 0.7565, 0.7399], ["O", 0.5967, 0.8639, 0.7273], ["O", 0.9772, 0.0004, 0.9625], ["O", 0.1644, 0.0529, 0.7097], ["O", 0.467, 0.1871, 0.9076], ["O", 0.4111, 0.3462, 0.7702], ["Zr", 0.1015, 0.2832, 0.8218], ["Zn", 0.5218, 0.3556, 0.9363], ["O", 0.5019, 0.5094, 0.6636], ["Zr", 0.9879, 0.4629, 0.8686], ["O", 0.67, 0.3265, 0.961], ["Zn", 0.5067, 0.6715, 0.688], ["Zr", 0.9277, 0.3227, 0.7595], ["O", 0.8914, 0.9199, 0.7226], ["O", 0.1511, 0.3246, 0.6646], ["O", 0.6581, 0.8199, 0.9633], ["Zr", 0.558, 0.9148, 0.8781], ["Zr", 0.3433, 0.491, 0.7542], ["O", 0.0935, 0.6263, 0.9057], ["Zr", 0.0411, 0.1644, 0.6979], ["Zn", 0.2595, 0.1795, 0.7468], ["O", 0.2755, 0.7946, 0.7915], ["Zr", 0.3618, 0.0365, 0.6971], ["O", 0.1763, 0.8651, 0.6661], ["Zn", 0.1666, 0.5013, 0.6872], ["Zn", 0.9406, 0.9856, 0.7701], ["O", 0.1711, 0.5043, 0.8439], ["Zr", 0.0012, 0.8505, 0.6958], ["Zr", 0.8594, 0.488, 0.6955], ["O", 0.1627, 0.326, 0.96], ["O", 0.3547, 0.1757, 0.663], ["O", 0.8551, 0.6708, 0.6659], ["O", 0.4982, 0.0039, 0.9637], ["O", 0.9171, 0.2789, 0.8411], ["O", 0.9583, 0.6736, 0.7198], ["O", 0.5989, 0.9257, 0.7911], ["O", 0.422, 0.0764, 0.7758], ["O", 0.9933, 0.0003, 0.6634], ["Zr", 0.2114, 0.9591, 0.8032], ["O", 0.4666, 0.734, 0.8475], ["O", 0.7342, 0.6847, 0.8384], ["Zr", 0.7238, 0.5392, 0.8729], ["O", 0.3181, 0.1567, 0.9612], ["O", 0.3148, 0.6517, 0.9637], ["O", 0.7537, 0.3639, 0.7301], ["O", 0.0578, 0.1085, 0.8446], ["Zr", 0.6278, 0.7701, 0.8138], ["Zr", 0.8772, 0.6463, 0.802], ["O", 0.5246, 0.5807, 0.7251], ["O", 0.388, 0.8785, 0.9011], ["O", 0.8612, 0.6746, 0.9606], ["O", 0.5053, 0.0078, 0.6657], ["O", 0.5886, 0.0723, 0.849], ["O", 0.1783, 0.8333, 0.9622], ["O", 0.842, 0.1579, 0.6648], ["O", 0.5468, 0.068, 0.7229], ["O", 0.1444, 0.4042, 0.7796], ["O", 0.3197, 0.6707, 0.746], ["Zn", 0.5358, 0.6388, 0.9285], ["O", 0.9648, 0.5206, 0.7789], ["Zr", 0.1448, 0.1415, 0.9302], ["Zr", 0.0145, 0.7428, 0.9273], ["Zr", 0.3848, 0.2299, 0.8677], ["O", 0.0164, 0.8442, 0.8293], ["O", 0.7994, 0.4197, 0.8963], ["O", 0.9559, 0.0319, 0.9039], ["O", 0.891, 0.7415, 0.8919], ["Zn", 0.4945, 0.36, 0.6865], ["Zn", 0.4955, 0.4305, 0.8104], ["O", 0.0, 0.4939, 0.663], ["O", 0.7289, 0.2369, 0.7822], ["O", 0.6574, 0.8215, 0.9029]]}, "definitions": "The barrier for holes is the channel's valence edge less the insulator's, and that for electrons is the insulator's conduction edge less the channel's. By our own rule, the glass's valence edge passes over one filled level for every 20 anions, which in oxides usually puts it 0.2 to 0.7 eV under the highest, and with nitrogen can put it further. Its conduction edge passes over up to as many empty levels that are spread over fewer than ten atoms.", "run_times": ["r²SCAN and HSE06 on the channel's crystal (8 atoms): 8 s on 16 vCPUs (Intel Xeon).", "melt, quench and vibrations of the glass with PET-MAD, 6 runs (108 atoms): 2,171 to 2,923 s each on 4 vCPUs (AMD EPYC).", "r²SCAN relaxation of the glass in the DFT code, 6 runs (108 atoms): 255 to 839 s each on 16 vCPUs (Intel Xeon).", "levels of the glass in the DFT code, once with HSE06 and twice with dielectric-dependent PBE0, 6 runs (108 atoms): 360 to 700 s each on 16 vCPUs (Intel Xeon).", "melt and quench of the insulator on the channel with PET-MAD, 10 runs (280 atoms): 532 to 2,054 s each on 16 vCPUs (AMD EPYC, Intel Xeon).", "r²SCAN relaxation of the stack in the DFT code, 10 runs (376 atoms): 250 to 514 s each on 16 vCPUs (Intel Xeon)."]}